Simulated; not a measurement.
{"property": "binding of a point defect to a dislocation", "host": "GaAs", "host_structure": "zinc-blende", "dislocation": "Lomer edge dislocation", "burgers_vector": "1/2⟨110⟩, 4.01 Å long", "line": "⟨110⟩", "glide_plane": "{001}", "core": "Ga core", "form": "5/7 ring (rings as seen along the line)", "defect": "Se in place of As", "series": ["Substitutes for As, and its vacancy, at the Lomer edge dislocation (Ga core) in GaAs, by defect", "Se in place of As at the dislocations of GaAs, by dislocation"], "definition": "The defect's energy in the perfect crystal less that at its best place found at the core, each over the same cell without it, so that a positive value means attraction. The defect is defined by the atoms added and removed, and may take any shape. The main value has the Fermi level 47% of the way up each method's own gap, which is about as near to the middle as the clean cores stay neutral in HSE06, and on each side the charge that HSE06 makes stable there, among those found. The cores' own bands keep their filling.", "cell": "A periodic cell of 560 atoms, 16.0 Å long along the line, has two straight dislocations of opposite sign. Each lies 20 Å from the nearest other, and the cell was strained to cancel its mean stress, except along the line. The two cores are chemically unlike, and can carry opposite charges, which shifts each one's electrostatic potential. One dislocation takes the defect.", "method": "Plane-wave PAW DFT in our DFT code, at 0 K, with no vibrations or spin–orbit coupling. Every run has a cutoff of 330 eV (the middle of its fade, and below the program's default for many elements), with our DFT code's larger frozen core for As, and Gaussian smearing of 0.01 eV. r²SCAN relaxed the structures, at its own lattice. The values in HSE06 and a dielectric-dependent r²SCAN hybrid (8.6% exact exchange, which is 1/ε∞ in r²SCAN) are single points on those. Each supercell's energy follows our DFT code's search for lower electronic states, magnetic ones included. The reference is a perfect supercell of 576 atoms with the same length along the line. Forces are under 0.02 eV/Å, at the k-point (¼, ¼, ¼). Charged cells have Kumagai and Oba's correction, with r²SCAN's static permittivity (a mean of 13.7), and the two cells are aligned by the potential at the atoms farthest from the cores. A charge counts only where our own test finds its carriers bound to the defect, and not spread through the cell or along a core. A carrier that only a hybrid's own relaxation would trap is missed.", "search": "At the core the learned potential PET-MAD made 55 relaxations, from unlike sites and from random leaps. At each charge of the main search another learned potential relaxed 35 starts. DFT relaxed 13 structures: the lowest of those and some sites picked for their strain or bonding, and at other charges its own lowest and some with a bond opened. The perfect crystal was searched likewise, with 3 in DFT.", "known_errors": "This kind of calculation missed its small check against measurements. In Si, r²SCAN binds neutral O 44% and neutral B 90% more strongly than measured, and neutral Au 53% more weakly, though measurements average over sites. A weaker check of sites, mostly against images of nitride alloys, passed with 9 of 10: in eight cases in GaN, AlN and diamond (four from one experiment) r²SCAN puts the solute on the observed side of the core, as its size alone would, and in GaN it picks the dislocation that gathers more Al, but not the one that gathers more Mg. Binding energies in other hosts, and the charge levels, are unchecked. In 15 repeats, a cell with 1.8 times the atoms changed r²SCAN's binding by 0.025 eV (3%) on average, and by up to 0.08 eV (20%) for a charged dopant in GaAs. In 5, a longer line changed it by 0.016 eV (1%) on average. In 29 random cases, two searches from different seeds, one twice as wide and neither with exchanges of atoms, gave main values within 0.05 eV in 25. For a vacancy and an interstitial in SiC they differed by 0.6 and 0.7 eV (19 and 66%). In 6 cases the energy at some charge differed by over 0.1 eV, so the other charges and the levels are less sure. On 67 bindings in 14 semiconductors, r²SCAN in VASP differed by 0.024 eV (2%) on average, and at most by 0.18 eV (43%), for Cu in InP. That leaves out five in which VASP ended in another spin state, and those in which it gave no value. In 58 tests of r²SCAN, PBEsol and RPBE on small cells, these settings gave forces within 0.5% of those at 600 eV with the default cores.", "doubts": ["A charged defect's binding here includes the electrostatic potential of a charged line, which depends on the distance to the other core, and in a real crystal on its screening.", "Some of these results are doubtful; see the notes after them."], "charge": {"at_the_core": 1, "in_the_perfect_crystal": 1}, "binding_energy_eV": {"r²SCAN": 0.83, "HSE06": 0.86, "dielectric-dependent r²SCAN hybrid": 0.86}, "agreement": "All find attraction. They span 0.03 eV, or 4% of their mean size.", "by_charge": {"+1": {"r²SCAN at the core": "4 Ga at 2.44–2.58 Å, 0.0 μB", "r²SCAN in the perfect crystal": "4 Ga at 2.56–2.57 Å, 0.0 μB", "binding_eV": {"r²SCAN": 0.83, "HSE06": 0.86}}, "0": {"r²SCAN at the core": "leaves electrons in a band", "r²SCAN in the perfect crystal": "leaves electrons in a band"}, "−1": {"r²SCAN at the core": "leaves electrons in a band", "r²SCAN in the perfect crystal": "leaves electrons in a band"}}, "charge_levels": {"about": "Transitions between the charges that count, in eV above the perfect crystal's valence edge, so with no shallow, hydrogen-like ones. HSE06 has only the charges that r²SCAN makes stable in or near its gap, at the core or in the crystal. The core's are given only within the window in which the clean core stays neutral, as judged by the clean array's bands and by opening a bond to trap two carriers.", "r²SCAN": {"crystal's_gap": 0.96, "in_the_perfect_crystal": "none found", "window": [0.24, 0.37], "at_the_core": "none found", "binding_eV_with_the_Fermi_level_at_the_window's_ends": [0.83, 0.83]}, "HSE06": {"crystal's_gap": 1.36, "in_the_perfect_crystal": "none found", "window": [0.28, 0.69], "at_the_core": "none found", "binding_eV_with_the_Fermi_level_at_the_window's_ends": [0.86, 0.86]}}, "by_place": {"about": "r²SCAN's binding at each unlike place that it relaxed, with the charge +1 there and in the perfect crystal. ", "columns": ["x from the core's middle (Å)", "y", "the clean site's volume (% over the crystal's)", "nearest atoms", "binding (eV)"], "rows": [[-1.8, -3.0, -6.0, "4 Ga at 2.44–2.58 Å", 0.83], [0.0, -5.8, -7.2, "4 Ga at 2.46–2.52 Å", 0.49], [-2.9, 0.2, 2.6, "4 Ga at 2.49–2.88 Å", 0.36], [-0.3, 2.8, 23.7, "3 Ga at 2.54–2.70 Å", 0.29], [9.9, -8.3, -0.1, "4 Ga at 2.52–2.59 Å", 0.01, "between the dislocations"]]}, "structures_in_r²SCAN": {"about": "Of the main states. Atoms are given in Å from the guest, with z along the line, and at the core y normal to {001}. The crystal's nearest neighbours are 2.45 Å apart. A Löwdin charge depends on its basis, and suits only a comparison of the two places.", "clean_core": {"period_ang": 4.01, "in_8.02_ang_of_line": {"rings_of_3_4_5_or_7_atoms": {"5": 4, "7": 4}, "atoms_without_their_four_usual_neighbours": {"Ga bonded to 3 As and 1 Ga": 4}}, "shortest_and_longest_bonds_ang": {"Ga–As": [2.37, 2.71], "Ga–Ga": [2.43, 2.44]}, "least_and_greatest_bond_angle_deg": [98, 133]}, "at_the_core": {"ang_from_the_core's_middle": 3.5, "side": "the extra half-plane's (compressed)", "clean_site's_Voronoi_volume_percent_over_the_crystal's": -6.0, "clean_site's_neighbours": {"Ga": 4}, "electron's_potential_energy_at_the_clean_site_over_the_far_atoms'_eV": 0.85, "nearest_atoms": "4 Ga at 2.44–2.58 Å", "ang_off_its_site": 0.02, "host_atoms_that_moved_over_0.3_bonds": 0, "Lowdin_charge_e": 0.02, "moment_added_to_the_cell_muB": 0.0, "charge_correction_eV": 0.06, "atoms": ["Se 0.00 0.00 0.00", "Ga 1.88 -1.55 0.00", "Ga -2.01 -1.39 0.00", "Ga 0.65 1.36 -2.09", "Ga 0.65 1.36 2.09", "As 3.64 0.01 0.00", "As -3.66 0.32 0.01", "As -1.05 3.06 -1.99", "As -1.05 3.06 2.00", "Ga 3.08 1.28 -2.01", "Ga 3.08 1.28 2.01", "As 1.81 -2.84 -2.02", "As 1.81 -2.84 2.02", "As -2.06 -2.71 -2.02", "As -2.06 -2.70 2.02", "As 0.00 0.01 -4.02", "As 0.00 0.01 4.02", "Ga -3.25 1.70 -2.01", "Ga -3.25 1.71 2.02"]}, "in_the_perfect_crystal": {"nearest_atoms": "4 Ga at 2.56–2.57 Å", "ang_off_its_site": 0.0, "host_atoms_that_moved_over_0.3_bonds": 0, "Lowdin_charge_e": 0.0, "moment_added_to_the_cell_muB": 0.0, "charge_correction_eV": 0.06, "atoms": ["Se 0.00 0.00 0.00", "Ga 2.42 0.86 0.00", "Ga -1.21 0.85 2.09", "Ga -1.21 0.86 -2.09", "Ga 0.00 -2.57 0.00", "As -1.15 3.29 2.00", "As -3.49 -0.01 -2.00", "As -3.49 -0.01 2.00", "As -1.15 3.29 -2.00", "As 3.47 -0.01 -2.02", "As -2.33 -3.27 0.00", "As 0.01 -0.01 -4.02", "As 0.01 -0.01 4.02", "As 3.47 -0.01 2.02", "As 2.31 3.29 0.00", "As 1.17 -3.27 2.02", "As 1.17 -3.27 -2.02"]}}, "notes_on_the_results": {"doubts": ["In r²SCAN the clean cell would itself take up charge at that Fermi level, so the neutral line isn't the true reference there.", "So whatever happens over about 5 Å from a core may owe more to the cell than to a lone dislocation."]}, "run_times": ["r²SCAN relaxation of the host alone in the dipole's cell, with a search for lower electronic states, in our DFT code (560 atoms): 49 s on one H200.", "a search of a defect's sites and shapes, with the learned potential PET-MAD, 2 runs (560 to 576 atoms): 237 to 274 s each on 16 vCPUs (AMD EPYC).", "r²SCAN relaxation of the defect in the dipole's cell, with a search for lower electronic states, in our DFT code, 13 runs (560 atoms): 48 to 80 s each on one H100.", "relaxations with a learned potential, and not DFT, 6 runs (560 to 576 atoms): 3 to 6 s each on one shared H100.", "HSE06 single point of the defect in the dipole's cell, with a search for lower electronic states, in our DFT code (560 atoms): 113 s on one H100.", "HSE06 single point of the host alone in the dipole's cell, with a search for lower electronic states, in our DFT code (560 atoms): 83 s on one H200.", "r²SCAN relaxation of carriers that the clean core traps, in the dipole's cell, with a search for lower electronic states, in our DFT code, 2 runs (560 atoms): 45 to 52 s each on one H200.", "HSE06 single point of carriers that the clean core traps, in the dipole's cell, with a search for lower electronic states, in our DFT code (560 atoms): 82 s on one H200.", "dielectric-dependent r²SCAN hybrid single point of the defect in the dipole's cell, with a search for lower electronic states, in our DFT code (560 atoms): 136 s on one H100.", "dielectric-dependent r²SCAN hybrid single point of the host alone in the dipole's cell, with a search for lower electronic states, in our DFT code (560 atoms): 116 s on one H200.", "r²SCAN relaxation of the host alone in the perfect supercell, with a search for lower electronic states, in our DFT code (576 atoms): 41 s on one H100.", "r²SCAN relaxation of the defect in the perfect supercell, with a search for lower electronic states, in our DFT code, 3 runs (576 atoms): 50 to 105 s each on one H100.", "HSE06 single point of the defect in the perfect supercell, with a search for lower electronic states, in our DFT code (576 atoms): 120 s on one H100.", "HSE06 single point of the host alone in the perfect supercell, with a search for lower electronic states, in our DFT code (576 atoms): 87 s on one H200.", "dielectric-dependent r²SCAN hybrid single point of the defect in the perfect supercell, with a search for lower electronic states, in our DFT code (576 atoms): 144 s on one H100.", "dielectric-dependent r²SCAN hybrid single point of the host alone in the perfect supercell, with a search for lower electronic states, in our DFT code (576 atoms): 114 s on one H200."]}